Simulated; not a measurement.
{"formula": "Ba2AgAlS4", "space_group": "P2_1/c", "property": "relaxed structure and formation energy", "method": {"name": "r²SCAN+rVV10", "program": "dft"}, "notes": ["A learned potential took the relaxation's first steps, and DFT finished it. No distortion of lower symmetry was looked for, except any that an order of spins or orbitals brings, so the crystal may be unstable against one.", "The hull is built from a list of measured and predicted phases of these elements, in the same method. Most of those were relaxed by a learned potential and then loosely by DFT, which in a few left the potential's cell as it was.", "In our tests the cohesive energies of 22 transition metals missed by 0.4 eV per atom on average, and a compound carries its elements' errors in proportion.", "A label such as Ba1 counts that element's sites, in the structure's order.", "Our list of phases has no other structure of this formula, so none was compared.", "r²SCAN+rVV10 puts Cu's and Ag's filled d levels too high, so such a compound's gap is typically 0.6 to 1.1 eV too narrow, and can close."], "values": {"formation_energy_eV_per_atom": -1.735, "energy_above_hull_meV_per_atom": 0, "cohesive_energy_eV_per_atom": 4.69, "band_gap_eV": 2.4, "gap_is_direct": true, "least_direct_gap_eV": 2.4, "density_g_per_cm3": 4.41, "volume_Å3_per_atom": 25.33, "magnetic_order": "none", "dimensions_of_bonding": 3, "is_polar": false, "nearest_neighbours_Å": {"Al–S": 2.23, "Ag–S": 2.51, "Ba–S": 3.13}, "neighbours": {"Ag": "4 S at 2.51 to 2.67 Å [AgS₄, with angles of 87 to 127°]", "Ba1": "8 S (7 at 3.13 to 3.44 and 1 at 3.96 Å), 1 Ag at 3.48 Å and 2 Al at 3.93 and 3.98 Å [1 more S at 4.66 Å]", "Ba2": "8 S (7 at 3.13 to 3.46 and 1 at 4.02 Å), 3 Al (2 at 3.81 and 1 at 3.97 Å) and 2 Ag at 3.92 and 3.97 Å [1 more S at 4.44 Å]", "Al": "4 S at 2.23 to 2.28 Å [AlS₄ tetrahedron, angles 100 to 113°]", "S1 and S4": "1 Al at 2.26 to 2.28 Å, 1 Ag at 2.51 to 2.52 Å (Al–S–Ag 118 to 120°) and 4 Ba (3 at 3.13 to 3.46 and 1 at 3.96 to 4.02 Å)", "S2 and S3": "1 Al at 2.23 to 2.25 Å, 1 Ag at 2.60 to 2.67 Å (Al–S–Ag 168 to 177°) and 4 Ba at 3.13 to 3.29 Å"}, "lowest_mixture_of_other_formulas": [{"formula": "Ba5Al2S8", "space_group": "Cmce", "share_of_atoms": 0.547, "formation_energy_eV_per_atom": -2.154, "structure_is_by_analogy": true}, {"formula": "Ba2Al2S5", "space_group": "C2/c", "share_of_atoms": 0.234, "formation_energy_eV_per_atom": -1.918, "structure_is_by_analogy": true}, {"formula": "BaAg8S5", "space_group": "P2_1/m", "share_of_atoms": 0.219, "formation_energy_eV_per_atom": -0.47, "structure_is_from": "the Materials Project"}], "energy_above_that_mixture_meV_per_atom": -4}, "structure": {"cell": {"a": 8.248, "b": 7.039, "c": 14.563, "beta": 106.54}, "sites": [["Ag", "4e", 0.1877, 0.2322, 0.1246], ["Ba", "4e", 0.0612, 0.2186, 0.3765], ["Ba", "4e", 0.4422, 0.715, 0.1363], ["Al", "4e", 0.3048, 0.7357, 0.3645], ["S", "4e", 0.1247, 0.7432, 0.9569], ["S", "4e", 0.2444, 0.5304, 0.755], ["S", "4e", 0.2525, 0.018, 0.7686], ["S", "4e", 0.4216, 0.2423, 0.5467]], "relaxed_in": "r²SCAN+rVV10", "before_relaxation": {"source": "a guess, made by putting other elements into another crystal's structure, and relaxing or resizing it with learned potentials", "space_group": "P2_1/c", "cell": {"a": 8.272, "b": 7.156, "c": 14.593, "beta": 106.42}, "sites": [["Ag", "4e", 0.1878, 0.2343, 0.1286], ["Ba", "4e", 0.0621, 0.2125, 0.3774], ["Ba", "4e", 0.4433, 0.7072, 0.1362], ["Al", "4e", 0.3045, 0.736, 0.3652], ["S", "4e", 0.1253, 0.7363, 0.9574], ["S", "4e", 0.2429, 0.5366, 0.7529], ["S", "4e", 0.2539, 0.0189, 0.7721], ["S", "4e", 0.4223, 0.2379, 0.5479]]}}, "notes_on_the_results": {"notes": ["Through its 4 S, Ag shares edges with 7 Ba, and corners with 2 Ba and 4 Al. Through its 8 S, Ba1 shares faces with 2 Ba, edges with 4 Ag, 6 Ba and 3 Al, and corners with 6 Ba and 2 Al. Through its 8 S, Ba2 shares faces with 2 Ba, edges with 3 Ag, 6 Ba and 4 Al, and corners with 2 Ag and 6 Ba. Through its 4 S, Al shares edges with 7 Ba, and corners with 4 Ag and 2 Ba.", "The formation energy is relative to fcc Ag, bcc Ba, fcc Al and orthorhombic S₈.", "The relaxed crystal is itself among the listed phases, one built by analogy with a form of Ba₂AgInS₄.", "No moments survive from a start with parallel spins.", "The band gap is direct, at Γ."], "on_the_method": {"known_error": "On compounds with a large volume per atom in our tests, it missed measured formation enthalpies by 0.06 eV per atom and volumes by 1.7% on average. Its competing phases and elements may have used any of our builds. Put on one zero, their energies agreed within 0.13 meV per atom in nine of ten, but about one magnetic run in fifty ended in another state."}}, "run_times": {"relaxation_and_ground_state": ["The learned potential PET-MAD, first guess at the structure, which DFT may not use (32 atoms): 10 s on 4 vCPUs (AMD EPYC).", "r²SCAN+rVV10 single point, 2 runs (32 atoms): 15 s (12 k-points, spin-polarised) and 17 s (48 k-points) on 16 vCPUs (AMD EPYC).", "r²SCAN+rVV10 relaxation (32 atoms, 12 k-points, 8 steps): 18 s on 16 vCPUs (AMD EPYC).", "r²SCAN+rVV10 single point with band energies, 2 runs (32 atoms, 12 k-points): 10 s (bands at 5 k-points) and 34 s (bands at 59 k-points) on 16 vCPUs (AMD EPYC).", "Together these used 26 vCPU-minutes."]}}